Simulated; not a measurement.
{"material": "amorphous Be₀.₆La₀.₄O₁.₂ on 4H-SiC", "family": "amorphous insulators on GaN and silicon carbide", "design": {"channel": "4H-SiC", "host": "Be", "guest": "La", "share": 0.4, "nitrogen": 0}, "what": "one periodic stack of amorphous Be₀.₆La₀.₄O₁.₂ and 4H-SiC(0001), with two interfaces", "formula": "Be30La20C120H24O72Si120", "method": "Quenched from the melt with the learned potential PET-MAD, and partly relaxed in r²SCAN with the channel's inner planes held. The barriers use this stack's line-up, HSE06 edges for the channel, and dielectric-dependent PBE0 edges for the vibrating glass. The channel is two mirrored halves, whose backs are capped with hydrogen and face each other across a gap.", "check_against_measurements": {"summary": "Barriers for holes were compared with 18 photoemission values from three groups, mostly of simple oxides on GaN. A change of insulator within one group's values was 0.63 eV off, against 1.03 eV for predicting no change, but among the metal oxides alone it was hardly better than predicting no change. Barriers for electrons failed the same check (1.6 eV off, no better than no change), and oxynitrides, the interface's own dipole and the other properties are unchecked.", "properties": {"barrier for holes": {"bar": "missed, with an error in a change of 0.63 eV, where 0.5 was allowed and predicting no change gives 1.03", "least_change_taken_as_resolved": "0.65 eV"}}, "failed": {"barrier for electrons": "an error in a change of 1.63 eV, against a bar of 0.50 and 1.60 for predicting no change"}}, "known_limit": "Against 12 measured cases on GaN and SiC, ten of this method's conduction edges were within about 0.8 eV, as often high as low. MgO's was about 3 eV too low, and that of an oxide of Al and Ti 1.5 eV too high. So a change in the barrier for electrons between insulators was no better than predicting none.", "caveats": ["By our own rule, a cell is partly crystallised if its cations' strongest Bragg peak is over half a perfect crystal's. Glassy ones have 0.15 to 0.4 of it, and some lie between.", "The hybrid's gaps of these glasses can miss those of real films by about 2 eV either way. Silica's is 9.9 eV against a measured 8.9 (Afanas'ev and Stesmans, 2000), and MgO's barriers on GaN are 2.3 eV for holes and 0.1 for electrons, against a measured 1.2 and 2.8 (Supardan and colleagues, 2019)."], "quench_ps": 14.1, "partly_crystallised": false, "strongest_bragg_peak_of_the_cations": 0.203, "barriers_ev": {"electrons": 0.736, "holes": 2.274}, "r2scan_gap_at_one_k_point_ev": 2.98, "largest_force_left_ev_angstrom": 0.14, "structure_from_learned_potential": {"lattice_angstrom": [[9.228, 5.328, 0.0], [-9.228, 5.328, 0.0], [0.0, 0.0, 45.369]], "sites_fractional": [["Si", 0.9984, 0.5004, 0.6022], ["Si", 0.167, 0.8331, 0.6055], ["Si", 0.9986, 0.9984, 0.6079], ["Si", 0.1625, 0.3348, 0.6045], ["Si", 0.3328, 0.6659, 0.6045], ["Si", 0.3333, 0.1653, 0.606], ["Si", 0.4981, 0.5035, 0.604], ["Si", 0.6663, 0.834, 0.6027], ["Si", 0.4973, 0.9986, 0.6022], ["Si", 0.6701, 0.3374, 0.6049], ["Si", 0.829, 0.6657, 0.6021], ["Si", 0.8362, 0.1696, 0.6027], ["C", 0.1672, 0.668, 0.5908], ["C", 0.3304, 0.9999, 0.5899], ["C", 0.1658, 0.1666, 0.5926], ["C", 0.3312, 0.4989, 0.5902], ["C", 0.4988, 0.8324, 0.5898], ["C", 0.5, 0.3347, 0.5922], ["C", 0.6641, 0.6667, 0.5889], ["C", 0.8348, 0.0009, 0.5908], ["C", 0.6664, 0.1681, 0.5905], ["C", 0.8327, 0.5012, 0.589], ["C", 0.9998, 0.8334, 0.5916], ["C", 1.0, 0.3352, 0.5886], ["Si", 0.167, 0.6673, 0.5487], ["Si", 0.3321, 0.9999, 0.5485], ["Si", 0.1663, 0.1662, 0.5497], ["Si", 0.3328, 0.4996, 0.5486], ["Si", 0.4996, 0.8328, 0.5483], ["Si", 0.4997, 0.3333, 0.5493], ["Si", 0.666, 0.6664, 0.5479], ["Si", 0.8342, 0.0002, 0.5488], ["Si", 0.6667, 0.1673, 0.5486], ["Si", 0.833, 0.4999, 0.548], ["Si", 0.0005, 0.834, 0.5492], ["Si", 0.0003, 0.3337, 0.5479], ["C", 0.1667, 0.5, 0.5348], ["C", 0.3333, 0.8333, 0.5348], ["C", 0.1667, 1.0, 0.5348], ["C", 0.3333, 0.3333, 0.5348], ["C", 0.5, 0.6667, 0.5348], ["C", 0.5, 0.1667, 0.5348], ["C", 0.6667, 0.5, 0.5348], ["C", 0.8333, 0.8333, 0.5348], ["C", 0.6667, 1.0, 0.5348], ["C", 0.8333, 0.3333, 0.5348], ["C", 0.0, 0.6667, 0.5348], ["C", 0.0, 0.1667, 0.5348], ["Si", 0.1667, 0.5, 0.493], ["Si", 0.3333, 0.8333, 0.493], ["Si", 0.1667, 1.0, 0.493], ["Si", 0.3333, 0.3333, 0.493], ["Si", 0.5, 0.6667, 0.493], ["Si", 0.5, 0.1667, 0.493], ["Si", 0.6667, 0.5, 0.493], ["Si", 0.8333, 0.8333, 0.493], ["Si", 0.6667, 1.0, 0.493], ["Si", 0.8333, 0.3333, 0.493], ["Si", 0.0, 0.6667, 0.493], ["Si", 0.0, 0.1667, 0.493], ["C", 0.1667, 0.6667, 0.4791], ["C", 0.3333, 0.0, 0.4791], ["C", 0.1667, 0.1667, 0.4791], ["C", 0.3333, 0.5, 0.4791], ["C", 0.5, 0.8333, 0.4791], ["C", 0.5, 0.3333, 0.4791], ["C", 0.6667, 0.6667, 0.4791], ["C", 0.8333, 0.0, 0.4791], ["C", 0.6667, 0.1667, 0.4791], ["C", 0.8333, 0.5, 0.4791], ["C", 0.0, 0.8333, 0.4791], ["C", 0.0, 0.3333, 0.4791], ["Si", 0.1667, 0.6667, 0.4375], ["Si", 0.3333, 0.0, 0.4375], ["Si", 0.1667, 0.1667, 0.4375], ["Si", 0.3333, 0.5, 0.4375], ["Si", 0.5, 0.8333, 0.4375], ["Si", 0.5, 0.3333, 0.4375], ["Si", 0.6667, 0.6667, 0.4375], ["Si", 0.8333, 0.0, 0.4375], ["Si", 0.6667, 0.1667, 0.4375], ["Si", 0.8333, 0.5, 0.4375], ["Si", 0.0, 0.8333, 0.4375], ["Si", 0.0, 0.3333, 0.4375], ["C", 1.0, 0.5, 0.4238], ["C", 0.1667, 0.8333, 0.4238], ["C", 0.0, 0.0, 0.4238], ["C", 0.1667, 0.3333, 0.4238], ["C", 0.3333, 0.6667, 0.4238], ["C", 0.3333, 0.1667, 0.4238], ["C", 0.5, 0.5, 0.4238], ["C", 0.6667, 0.8333, 0.4238], ["C", 0.5, 1.0, 0.4238], ["C", 0.6667, 0.3333, 0.4238], ["C", 0.8333, 0.6667, 0.4238], ["C", 0.8333, 0.1667, 0.4238], ["Si", 1.0, 0.5, 0.382], ["Si", 0.1667, 0.8333, 0.382], ["Si", 0.0, 0.0, 0.382], ["Si", 0.1667, 0.3333, 0.382], ["Si", 0.3333, 0.6667, 0.382], ["Si", 0.3333, 0.1667, 0.382], ["Si", 0.5, 0.5, 0.382], ["Si", 0.6667, 0.8333, 0.382], ["Si", 0.5, 1.0, 0.382], ["Si", 0.6667, 0.3333, 0.382], ["Si", 0.8333, 0.6667, 0.382], ["Si", 0.8333, 0.1667, 0.382], ["C", 0.1667, 0.6667, 0.3681], ["C", 0.3333, 0.0, 0.3681], ["C", 0.1667, 0.1667, 0.3681], ["C", 0.3333, 0.5, 0.3681], ["C", 0.5, 0.8333, 0.3681], ["C", 0.5, 0.3333, 0.3681], ["C", 0.6667, 0.6667, 0.3681], ["C", 0.8333, 0.0, 0.3681], ["C", 0.6667, 0.1667, 0.3681], ["C", 0.8333, 0.5, 0.3681], ["C", 0.0, 0.8333, 0.3681], ["C", 0.0, 0.3333, 0.3681], ["H", 0.1667, 0.6667, 0.3446], ["H", 0.3333, 0.0, 0.3446], ["H", 0.1667, 0.1667, 0.3446], ["H", 0.3333, 0.5, 0.3446], ["H", 0.5, 0.8333, 0.3446], ["H", 0.5, 0.3333, 0.3446], ["H", 0.6667, 0.6667, 0.3446], ["H", 0.8333, 0.0, 0.3446], ["H", 0.6667, 0.1667, 0.3446], ["H", 0.8333, 0.5, 0.3446], ["H", 0.0, 0.8333, 0.3446], ["H", 0.0, 0.3333, 0.3446], ["Si", 0.9977, 0.4978, 0.9979], ["Si", 0.1628, 0.8316, 0.9986], ["Si", 0.0016, 0.0058, 0.9997], ["Si", 0.1691, 0.3324, 0.9997], ["Si", 0.3297, 0.6622, 0.0012], ["Si", 0.3309, 0.1668, 0.0015], ["Si", 0.4977, 0.5013, 0.9999], ["Si", 0.6655, 0.835, 0.0018], ["Si", 0.4981, 0.9972, 0.9999], ["Si", 0.6574, 0.3271, 0.0004], ["Si", 0.8319, 0.6673, 0.9995], ["Si", 0.8284, 0.1647, 0.0003], ["C", 0.1626, 0.6654, 0.0131], ["C", 0.3312, 0.9978, 0.0128], ["C", 0.166, 0.1676, 0.0149], ["C", 0.3312, 0.4976, 0.0148], ["C", 0.4963, 0.8312, 0.0144], ["C", 0.4967, 0.3343, 0.0142], ["C", 0.6659, 0.6666, 0.0134], ["C", 0.8337, 0.0013, 0.0143], ["C", 0.663, 0.1642, 0.0145], ["C", 0.8301, 0.4974, 0.0124], ["C", 0.9988, 0.8351, 0.0129], ["C", 0.9996, 0.3321, 0.0121], ["Si", 0.1655, 0.6664, 0.0551], ["Si", 0.3328, 0.9991, 0.0552], ["Si", 0.1664, 0.1671, 0.0559], ["Si", 0.3328, 0.4991, 0.0559], ["Si", 0.4992, 0.8331, 0.0558], ["Si", 0.4994, 0.3338, 0.0557], ["Si", 0.6666, 0.6664, 0.0554], ["Si", 0.8339, 0.0005, 0.0557], ["Si", 0.666, 0.1661, 0.0557], ["Si", 0.8331, 0.4996, 0.0548], ["Si", 0.9999, 0.8338, 0.0551], ["Si", 0.0001, 0.3334, 0.0549], ["C", 0.1667, 0.5, 0.0693], ["C", 0.3333, 0.8333, 0.0693], ["C", 0.1667, 1.0, 0.0693], ["C", 0.3333, 0.3333, 0.0693], ["C", 0.5, 0.6667, 0.0693], ["C", 0.5, 0.1667, 0.0693], ["C", 0.6667, 0.5, 0.0693], ["C", 0.8333, 0.8333, 0.0693], ["C", 0.6667, 1.0, 0.0693], ["C", 0.8333, 0.3333, 0.0693], ["C", 0.0, 0.6667, 0.0693], ["C", 0.0, 0.1667, 0.0693], ["Si", 0.1667, 0.5, 0.111], ["Si", 0.3333, 0.8333, 0.111], ["Si", 0.1667, 1.0, 0.111], ["Si", 0.3333, 0.3333, 0.111], ["Si", 0.5, 0.6667, 0.111], ["Si", 0.5, 0.1667, 0.111], ["Si", 0.6667, 0.5, 0.111], ["Si", 0.8333, 0.8333, 0.111], ["Si", 0.6667, 1.0, 0.111], ["Si", 0.8333, 0.3333, 0.111], ["Si", 0.0, 0.6667, 0.111], ["Si", 0.0, 0.1667, 0.111], ["C", 0.1667, 0.6667, 0.1249], ["C", 0.3333, 0.0, 0.1249], ["C", 0.1667, 0.1667, 0.1249], ["C", 0.3333, 0.5, 0.1249], ["C", 0.5, 0.8333, 0.1249], ["C", 0.5, 0.3333, 0.1249], ["C", 0.6667, 0.6667, 0.1249], ["C", 0.8333, 0.0, 0.1249], ["C", 0.6667, 0.1667, 0.1249], ["C", 0.8333, 0.5, 0.1249], ["C", 0.0, 0.8333, 0.1249], ["C", 0.0, 0.3333, 0.1249], ["Si", 0.1667, 0.6667, 0.1665], ["Si", 0.3333, 0.0, 0.1665], ["Si", 0.1667, 0.1667, 0.1665], ["Si", 0.3333, 0.5, 0.1665], ["Si", 0.5, 0.8333, 0.1665], ["Si", 0.5, 0.3333, 0.1665], ["Si", 0.6667, 0.6667, 0.1665], ["Si", 0.8333, 0.0, 0.1665], ["Si", 0.6667, 0.1667, 0.1665], ["Si", 0.8333, 0.5, 0.1665], ["Si", 0.0, 0.8333, 0.1665], ["Si", 0.0, 0.3333, 0.1665], ["C", 1.0, 0.5, 0.1802], ["C", 0.1667, 0.8333, 0.1802], ["C", 0.0, 0.0, 0.1802], ["C", 0.1667, 0.3333, 0.1802], ["C", 0.3333, 0.6667, 0.1802], ["C", 0.3333, 0.1667, 0.1802], ["C", 0.5, 0.5, 0.1802], ["C", 0.6667, 0.8333, 0.1802], ["C", 0.5, 1.0, 0.1802], ["C", 0.6667, 0.3333, 0.1802], ["C", 0.8333, 0.6667, 0.1802], ["C", 0.8333, 0.1667, 0.1802], ["Si", 1.0, 0.5, 0.222], ["Si", 0.1667, 0.8333, 0.222], ["Si", 0.0, 0.0, 0.222], ["Si", 0.1667, 0.3333, 0.222], ["Si", 0.3333, 0.6667, 0.222], ["Si", 0.3333, 0.1667, 0.222], ["Si", 0.5, 0.5, 0.222], ["Si", 0.6667, 0.8333, 0.222], ["Si", 0.5, 1.0, 0.222], ["Si", 0.6667, 0.3333, 0.222], ["Si", 0.8333, 0.6667, 0.222], ["Si", 0.8333, 0.1667, 0.222], ["C", 0.1667, 0.6667, 0.2359], ["C", 0.3333, 0.0, 0.2359], ["C", 0.1667, 0.1667, 0.2359], ["C", 0.3333, 0.5, 0.2359], ["C", 0.5, 0.8333, 0.2359], ["C", 0.5, 0.3333, 0.2359], ["C", 0.6667, 0.6667, 0.2359], ["C", 0.8333, 0.0, 0.2359], ["C", 0.6667, 0.1667, 0.2359], ["C", 0.8333, 0.5, 0.2359], ["C", 0.0, 0.8333, 0.2359], ["C", 0.0, 0.3333, 0.2359], ["H", 0.1667, 0.6667, 0.2595], ["H", 0.3333, 0.0, 0.2595], ["H", 0.1667, 0.1667, 0.2595], ["H", 0.3333, 0.5, 0.2595], ["H", 0.5, 0.8333, 0.2595], ["H", 0.5, 0.3333, 0.2595], ["H", 0.6667, 0.6667, 0.2595], ["H", 0.8333, 0.0, 0.2595], ["H", 0.6667, 0.1667, 0.2595], ["H", 0.8333, 0.5, 0.2595], ["H", 0.0, 0.8333, 0.2595], ["H", 0.0, 0.3333, 0.2595], ["O", 0.8543, 0.1894, 0.6384], ["La", 0.5706, 0.8719, 0.8004], ["O", 0.2036, 0.344, 0.7959], ["Be", 0.9881, 0.3378, 0.6513], ["O", 0.882, 0.7194, 0.7411], ["O", 0.705, 0.5977, 0.8913], ["La", 0.526, 0.7024, 0.7261], ["Be", 0.1524, 0.1338, 0.8806], ["O", 0.1543, 0.7649, 0.8505], ["Be", 0.3798, 0.5552, 0.6568], ["La", 0.1546, 0.2647, 0.6926], ["O", 0.8407, 0.6733, 0.963], ["Be", 0.101, 0.8682, 0.8629], ["Be", 0.9144, 0.0015, 0.799], ["O", 0.3225, 0.6376, 0.9656], ["La", 0.7818, 0.4617, 0.7283], ["O", 0.6812, 0.9805, 0.9193], ["Be", 0.9516, 0.4272, 0.8795], ["La", 0.6054, 0.7057, 0.9249], ["Be", 0.5211, 0.1673, 0.8076], ["O", 0.1839, 0.8403, 0.6422], ["O", 0.1655, 0.9189, 0.7445], ["O", 0.0924, 0.308, 0.7434], ["Be", 0.9917, 0.7373, 0.9476], ["O", 0.6836, 0.2624, 0.8174], ["Be", 0.1546, 0.2386, 0.7671], ["O", 0.9795, 0.6709, 0.9171], ["O", 0.3321, 0.528, 0.689], ["O", 0.6676, 0.8159, 0.6384], ["La", 0.7864, 0.4191, 0.9302], ["O", 0.0887, 0.7232, 0.7833], ["La", 0.6408, 0.3981, 0.8552], ["O", 0.5762, 0.2265, 0.8939], ["Be", 0.0468, 0.7465, 0.748], ["O", 0.7093, 0.8407, 0.8705], ["O", 0.8042, 0.6459, 0.6384], ["O", 0.6054, 0.9321, 0.7532], ["O", 0.9858, 0.3452, 0.6858], ["O", 0.4409, 0.0358, 0.7874], ["O", 0.9822, 0.4889, 0.6385], ["O", 0.1486, 0.8216, 0.9618], ["O", 0.0449, 0.6118, 0.7308], ["O", 0.4877, 0.5122, 0.9639], ["O", 0.6306, 0.3062, 0.965], ["O", 0.1805, 0.1435, 0.9157], ["La", 0.1967, 0.9614, 0.7975], ["La", 0.644, 0.0381, 0.8749], ["Be", 0.3076, 0.1848, 0.8465], ["O", 0.3314, 0.7379, 0.7246], ["La", 0.6688, 0.1486, 0.6723], ["O", 0.3789, 0.028, 0.6847], ["La", 0.4245, 0.9833, 0.7338], ["O", 0.6424, 0.9366, 0.6926], ["Be", 0.1872, 0.1679, 0.9508], ["O", 0.8837, 0.5672, 0.6837], ["O", 0.9484, 0.8166, 0.8731], ["O", 0.364, 0.5586, 0.9181], ["O", 0.8751, 0.2919, 0.8975], ["O", 0.6332, 0.6103, 0.8353], ["O", 0.6921, 0.741, 0.7814], ["O", 0.2093, 0.0324, 0.8598], ["Be", 0.8342, 0.5097, 0.6522], ["Be", 0.6844, 0.6892, 0.8648], ["O", 0.9802, 0.0867, 0.8715], ["O", 0.9952, 0.9874, 0.6436], ["Be", 0.3386, 0.9759, 0.652], ["O", 0.0249, 0.0333, 0.7141], ["O", 0.5084, 0.9941, 0.9634], ["O", 0.6938, 0.3569, 0.6409], ["O", 0.4554, 0.9049, 0.8433], ["Be", 0.9559, 0.6114, 0.7997], ["La", 0.9552, 0.8297, 0.6846], ["La", 0.1552, 0.6168, 0.6848], ["O", 0.8158, 0.6136, 0.7965], ["La", 0.9489, 0.1441, 0.9237], ["O", 0.3914, 0.277, 0.6981], ["O", 0.1051, 0.4969, 0.8675], ["O", 0.5029, 0.5302, 0.6407], ["La", 0.4613, 0.4704, 0.7922], ["O", 0.8056, 0.1481, 0.9643], ["O", 0.2566, 0.2815, 0.8597], ["Be", 0.657, 0.9959, 0.9531], ["O", 0.0418, 0.0555, 0.7758], ["O", 0.3332, 0.6547, 0.6404], ["La", 0.0689, 0.2924, 0.8373], ["O", 0.9732, 0.4919, 0.8171], ["O", 0.0243, 0.039, 0.9639], ["Be", 0.3766, 0.1676, 0.6761], ["O", 0.6659, 0.8553, 0.9662], ["Be", 0.8888, 0.6675, 0.8886], ["Be", 0.8002, 0.7003, 0.769], ["La", 0.8352, 0.1427, 0.7461], ["O", 0.8895, 0.8848, 0.8228], ["O", 0.9956, 0.4947, 0.9615], ["O", 0.865, 0.3603, 0.7682], ["La", 0.2066, 0.6513, 0.9224], ["O", 0.425, 0.2263, 0.8229], ["O", 0.89, 0.5273, 0.8697], ["Be", 0.4066, 0.3138, 0.7309], ["O", 0.4, 0.639, 0.7796], ["O", 0.6664, 0.2028, 0.7215], ["La", 0.1516, 0.5341, 0.7655], ["O", 0.274, 0.2092, 0.7507], ["O", 0.8378, 0.0909, 0.8016], ["Be", 0.8859, 0.9157, 0.8595], ["O", 0.1913, 0.3313, 0.9624], ["O", 0.3181, 0.1645, 0.9655], ["O", 0.4838, 0.993, 0.6379], ["O", 0.3513, 0.8727, 0.8965], ["O", 0.5325, 0.456, 0.7444], ["O", 0.3384, 0.1465, 0.642], ["Be", 0.7638, 0.7201, 0.8128], ["Be", 0.664, 0.6587, 0.6515], ["Be", 0.3375, 0.4956, 0.951], ["O", 0.695, 0.7233, 0.6842], ["Be", 0.0474, 0.5888, 0.8488], ["O", 0.1443, 0.3467, 0.6402], ["Be", 0.3198, 0.8454, 0.8623], ["Be", 0.1174, 0.0396, 0.742], ["La", 0.3902, 0.0761, 0.9259], ["Be", 0.829, 0.3556, 0.8007], ["Be", 0.672, 0.8488, 0.6715]]}, "structure_after_r2scan": {"lattice_angstrom": [[9.228, 5.328, 0.0], [-9.228, 5.328, 0.0], [0.0, 0.0, 45.369]], "sites_fractional": [["Si", 0.0, 0.5003, 0.6022], ["Si", 0.1688, 0.8339, 0.6057], ["Si", 0.9993, 0.9984, 0.6078], ["Si", 0.1644, 0.3352, 0.6043], ["Si", 0.3348, 0.6661, 0.6042], ["Si", 0.3347, 0.1665, 0.6056], ["Si", 0.5005, 0.5041, 0.6039], ["Si", 0.6684, 0.8348, 0.6028], ["Si", 0.4986, 0.9985, 0.6023], ["Si", 0.6716, 0.3376, 0.6051], ["Si", 0.8313, 0.6657, 0.6021], ["Si", 0.8382, 0.1701, 0.6025], ["C", 0.1686, 0.6684, 0.5909], ["C", 0.332, 0.0006, 0.59], ["C", 0.1667, 0.1667, 0.5926], ["C", 0.3331, 0.4991, 0.5901], ["C", 0.5006, 0.8327, 0.5898], ["C", 0.5016, 0.3353, 0.5921], ["C", 0.6664, 0.6676, 0.589], ["C", 0.836, 0.0012, 0.5907], ["C", 0.6676, 0.1682, 0.5907], ["C", 0.8342, 0.5012, 0.5891], ["C", 0.0014, 0.8337, 0.5917], ["C", 0.0018, 0.3358, 0.5885], ["Si", 0.1672, 0.6674, 0.5488], ["Si", 0.3323, 0.9998, 0.5486], ["Si", 0.1663, 0.1662, 0.5497], ["Si", 0.3331, 0.4995, 0.5486], ["Si", 0.4999, 0.8328, 0.5484], ["Si", 0.5001, 0.3335, 0.5493], ["Si", 0.6663, 0.6666, 0.548], ["Si", 0.8344, 0.0001, 0.5489], ["Si", 0.6668, 0.1672, 0.5487], ["Si", 0.8332, 0.4998, 0.548], ["Si", 0.0008, 0.8339, 0.5493], ["Si", 0.0005, 0.3338, 0.5478], ["C", 0.1667, 0.5, 0.5348], ["C", 0.3333, 0.8333, 0.5348], ["C", 0.1667, 1.0, 0.5348], ["C", 0.3333, 0.3333, 0.5348], ["C", 0.5, 0.6667, 0.5348], ["C", 0.5, 0.1667, 0.5348], ["C", 0.6667, 0.5, 0.5348], ["C", 0.8333, 0.8333, 0.5348], ["C", 0.6667, 1.0, 0.5348], ["C", 0.8333, 0.3333, 0.5348], ["C", 0.0, 0.6667, 0.5348], ["C", 0.0, 0.1667, 0.5348], ["Si", 0.1667, 0.5, 0.493], ["Si", 0.3333, 0.8333, 0.493], ["Si", 0.1667, 1.0, 0.493], ["Si", 0.3333, 0.3333, 0.493], ["Si", 0.5, 0.6667, 0.493], ["Si", 0.5, 0.1667, 0.493], ["Si", 0.6667, 0.5, 0.493], ["Si", 0.8333, 0.8333, 0.493], ["Si", 0.6667, 1.0, 0.493], ["Si", 0.8333, 0.3333, 0.493], ["Si", 0.0, 0.6667, 0.493], ["Si", 0.0, 0.1667, 0.493], ["C", 0.1667, 0.6667, 0.4791], ["C", 0.3333, 0.0, 0.4791], ["C", 0.1667, 0.1667, 0.4791], ["C", 0.3333, 0.5, 0.4791], ["C", 0.5, 0.8333, 0.4791], ["C", 0.5, 0.3333, 0.4791], ["C", 0.6667, 0.6667, 0.4791], ["C", 0.8333, 0.0, 0.4791], ["C", 0.6667, 0.1667, 0.4791], ["C", 0.8333, 0.5, 0.4791], ["C", 0.0, 0.8333, 0.4791], ["C", 0.0, 0.3333, 0.4791], ["Si", 0.1667, 0.6667, 0.4375], ["Si", 0.3333, 0.0, 0.4375], ["Si", 0.1667, 0.1667, 0.4375], ["Si", 0.3333, 0.5, 0.4375], ["Si", 0.5, 0.8333, 0.4375], ["Si", 0.5, 0.3333, 0.4375], ["Si", 0.6667, 0.6667, 0.4375], ["Si", 0.8333, 0.0, 0.4375], ["Si", 0.6667, 0.1667, 0.4375], ["Si", 0.8333, 0.5, 0.4375], ["Si", 0.0, 0.8333, 0.4375], ["Si", 0.0, 0.3333, 0.4375], ["C", 1.0, 0.5, 0.4238], ["C", 0.1667, 0.8333, 0.4238], ["C", 0.0, 0.0, 0.4238], ["C", 0.1667, 0.3333, 0.4238], ["C", 0.3333, 0.6667, 0.4238], ["C", 0.3333, 0.1667, 0.4238], ["C", 0.5, 0.5, 0.4238], ["C", 0.6667, 0.8333, 0.4238], ["C", 0.5, 1.0, 0.4238], ["C", 0.6667, 0.3333, 0.4238], ["C", 0.8333, 0.6667, 0.4238], ["C", 0.8333, 0.1667, 0.4238], ["Si", 1.0, 0.5, 0.382], ["Si", 0.1667, 0.8333, 0.382], ["Si", 0.0, 0.0, 0.382], ["Si", 0.1667, 0.3333, 0.382], ["Si", 0.3333, 0.6667, 0.382], ["Si", 0.3333, 0.1667, 0.382], ["Si", 0.5, 0.5, 0.382], ["Si", 0.6667, 0.8333, 0.382], ["Si", 0.5, 1.0, 0.382], ["Si", 0.6667, 0.3333, 0.382], ["Si", 0.8333, 0.6667, 0.382], ["Si", 0.8333, 0.1667, 0.382], ["C", 0.1667, 0.6667, 0.3681], ["C", 0.3333, 0.0, 0.3681], ["C", 0.1667, 0.1667, 0.3681], ["C", 0.3333, 0.5, 0.3681], ["C", 0.5, 0.8333, 0.3681], ["C", 0.5, 0.3333, 0.3681], ["C", 0.6667, 0.6667, 0.3681], ["C", 0.8333, 0.0, 0.3681], ["C", 0.6667, 0.1667, 0.3681], ["C", 0.8333, 0.5, 0.3681], ["C", 0.0, 0.8333, 0.3681], ["C", 0.0, 0.3333, 0.3681], ["H", 0.1667, 0.6667, 0.3446], ["H", 0.3333, 0.0, 0.3446], ["H", 0.1667, 0.1667, 0.3446], ["H", 0.3333, 0.5, 0.3446], ["H", 0.5, 0.8333, 0.3446], ["H", 0.5, 0.3333, 0.3446], ["H", 0.6667, 0.6667, 0.3446], ["H", 0.8333, 0.0, 0.3446], ["H", 0.6667, 0.1667, 0.3446], ["H", 0.8333, 0.5, 0.3446], ["H", 0.0, 0.8333, 0.3446], ["H", 0.0, 0.3333, 0.3446], ["Si", 0.9993, 0.4976, 0.9982], ["Si", 0.1639, 0.8308, 0.9988], ["Si", 0.0024, 0.0052, 0.9999], ["Si", 0.1697, 0.3318, 0.9996], ["Si", 0.3307, 0.6617, 0.0013], ["Si", 0.3321, 0.1661, 0.0016], ["Si", 0.4984, 0.5004, 0.0002], ["Si", 0.6663, 0.8347, 0.0016], ["Si", 0.4988, 0.9971, 0.9998], ["Si", 0.6589, 0.3278, 0.0003], ["Si", 0.8326, 0.6668, 0.9993], ["Si", 0.8289, 0.164, 0.9997], ["C", 0.1642, 0.6652, 0.0133], ["C", 0.3319, 0.9972, 0.0129], ["C", 0.167, 0.1672, 0.0149], ["C", 0.3318, 0.4972, 0.0149], ["C", 0.4972, 0.8309, 0.0143], ["C", 0.4978, 0.3337, 0.0143], ["C", 0.6668, 0.6665, 0.0134], ["C", 0.8343, 0.001, 0.0142], ["C", 0.6641, 0.1645, 0.0141], ["C", 0.8312, 0.4976, 0.0125], ["C", 0.9995, 0.8346, 0.0129], ["C", 0.9999, 0.3311, 0.012], ["Si", 0.1658, 0.6663, 0.0551], ["Si", 0.333, 0.9989, 0.0552], ["Si", 0.1666, 0.1671, 0.0559], ["Si", 0.3328, 0.4989, 0.0559], ["Si", 0.4992, 0.833, 0.0557], ["Si", 0.4995, 0.3337, 0.0557], ["Si", 0.6668, 0.6664, 0.0553], ["Si", 0.834, 0.0005, 0.0556], ["Si", 0.6662, 0.1661, 0.0555], ["Si", 0.8331, 0.4995, 0.0548], ["Si", 0.9999, 0.8337, 0.055], ["Si", 0.0001, 0.3329, 0.0547], ["C", 0.1667, 0.5, 0.0693], ["C", 0.3333, 0.8333, 0.0693], ["C", 0.1667, 1.0, 0.0693], ["C", 0.3333, 0.3333, 0.0693], ["C", 0.5, 0.6667, 0.0693], ["C", 0.5, 0.1667, 0.0693], ["C", 0.6667, 0.5, 0.0693], ["C", 0.8333, 0.8333, 0.0693], ["C", 0.6667, 1.0, 0.0693], ["C", 0.8333, 0.3333, 0.0693], ["C", 0.0, 0.6667, 0.0693], ["C", 0.0, 0.1667, 0.0693], ["Si", 0.1667, 0.5, 0.111], ["Si", 0.3333, 0.8333, 0.111], ["Si", 0.1667, 1.0, 0.111], ["Si", 0.3333, 0.3333, 0.111], ["Si", 0.5, 0.6667, 0.111], ["Si", 0.5, 0.1667, 0.111], ["Si", 0.6667, 0.5, 0.111], ["Si", 0.8333, 0.8333, 0.111], ["Si", 0.6667, 1.0, 0.111], ["Si", 0.8333, 0.3333, 0.111], ["Si", 0.0, 0.6667, 0.111], ["Si", 0.0, 0.1667, 0.111], ["C", 0.1667, 0.6667, 0.1249], ["C", 0.3333, 0.0, 0.1249], ["C", 0.1667, 0.1667, 0.1249], ["C", 0.3333, 0.5, 0.1249], ["C", 0.5, 0.8333, 0.1249], ["C", 0.5, 0.3333, 0.1249], ["C", 0.6667, 0.6667, 0.1249], ["C", 0.8333, 0.0, 0.1249], ["C", 0.6667, 0.1667, 0.1249], ["C", 0.8333, 0.5, 0.1249], ["C", 0.0, 0.8333, 0.1249], ["C", 0.0, 0.3333, 0.1249], ["Si", 0.1667, 0.6667, 0.1665], ["Si", 0.3333, 0.0, 0.1665], ["Si", 0.1667, 0.1667, 0.1665], ["Si", 0.3333, 0.5, 0.1665], ["Si", 0.5, 0.8333, 0.1665], ["Si", 0.5, 0.3333, 0.1665], ["Si", 0.6667, 0.6667, 0.1665], ["Si", 0.8333, 0.0, 0.1665], ["Si", 0.6667, 0.1667, 0.1665], ["Si", 0.8333, 0.5, 0.1665], ["Si", 0.0, 0.8333, 0.1665], ["Si", 0.0, 0.3333, 0.1665], ["C", 1.0, 0.5, 0.1802], ["C", 0.1667, 0.8333, 0.1802], ["C", 0.0, 0.0, 0.1802], ["C", 0.1667, 0.3333, 0.1802], ["C", 0.3333, 0.6667, 0.1802], ["C", 0.3333, 0.1667, 0.1802], ["C", 0.5, 0.5, 0.1802], ["C", 0.6667, 0.8333, 0.1802], ["C", 0.5, 1.0, 0.1802], ["C", 0.6667, 0.3333, 0.1802], ["C", 0.8333, 0.6667, 0.1802], ["C", 0.8333, 0.1667, 0.1802], ["Si", 1.0, 0.5, 0.222], ["Si", 0.1667, 0.8333, 0.222], ["Si", 0.0, 0.0, 0.222], ["Si", 0.1667, 0.3333, 0.222], ["Si", 0.3333, 0.6667, 0.222], ["Si", 0.3333, 0.1667, 0.222], ["Si", 0.5, 0.5, 0.222], ["Si", 0.6667, 0.8333, 0.222], ["Si", 0.5, 1.0, 0.222], ["Si", 0.6667, 0.3333, 0.222], ["Si", 0.8333, 0.6667, 0.222], ["Si", 0.8333, 0.1667, 0.222], ["C", 0.1667, 0.6667, 0.2359], ["C", 0.3333, 0.0, 0.2359], ["C", 0.1667, 0.1667, 0.2359], ["C", 0.3333, 0.5, 0.2359], ["C", 0.5, 0.8333, 0.2359], ["C", 0.5, 0.3333, 0.2359], ["C", 0.6667, 0.6667, 0.2359], ["C", 0.8333, 0.0, 0.2359], ["C", 0.6667, 0.1667, 0.2359], ["C", 0.8333, 0.5, 0.2359], ["C", 0.0, 0.8333, 0.2359], ["C", 0.0, 0.3333, 0.2359], ["H", 0.1667, 0.6667, 0.2595], ["H", 0.3333, 0.0, 0.2595], ["H", 0.1667, 0.1667, 0.2595], ["H", 0.3333, 0.5, 0.2595], ["H", 0.5, 0.8333, 0.2595], ["H", 0.5, 0.3333, 0.2595], ["H", 0.6667, 0.6667, 0.2595], ["H", 0.8333, 0.0, 0.2595], ["H", 0.6667, 0.1667, 0.2595], ["H", 0.8333, 0.5, 0.2595], ["H", 0.0, 0.8333, 0.2595], ["H", 0.0, 0.3333, 0.2595], ["O", 0.8593, 0.1912, 0.6381], ["La", 0.5831, 0.8722, 0.7983], ["O", 0.2182, 0.345, 0.7973], ["Be", 0.992, 0.3385, 0.6514], ["O", 0.902, 0.7201, 0.7418], ["O", 0.7154, 0.6013, 0.8909], ["La", 0.5338, 0.7122, 0.7229], ["Be", 0.17, 0.1327, 0.8816], ["O", 0.1631, 0.7631, 0.8496], ["Be", 0.3843, 0.5555, 0.6562], ["La", 0.1613, 0.2656, 0.6917], ["O", 0.8414, 0.6726, 0.9627], ["Be", 0.1152, 0.8667, 0.8637], ["Be", 0.9272, 0.9955, 0.7977], ["O", 0.324, 0.6352, 0.9658], ["La", 0.8013, 0.4628, 0.7283], ["O", 0.6763, 0.9733, 0.9188], ["Be", 0.9619, 0.4248, 0.8796], ["La", 0.6088, 0.6956, 0.9261], ["Be", 0.5367, 0.1639, 0.8089], ["O", 0.1873, 0.8435, 0.6426], ["O", 0.1842, 0.9219, 0.7465], ["O", 0.1046, 0.3037, 0.744], ["Be", 0.9936, 0.7305, 0.9481], ["O", 0.6986, 0.2558, 0.8196], ["Be", 0.1705, 0.2386, 0.768], ["O", 0.9834, 0.6652, 0.9175], ["O", 0.3376, 0.5273, 0.6887], ["O", 0.6716, 0.8183, 0.6386], ["La", 0.7953, 0.4112, 0.9303], ["O", 0.0971, 0.7198, 0.7842], ["La", 0.6502, 0.4028, 0.855], ["O", 0.5859, 0.2288, 0.8938], ["Be", 0.0656, 0.7478, 0.749], ["O", 0.7318, 0.8511, 0.8696], ["O", 0.8075, 0.6445, 0.6384], ["O", 0.6093, 0.9309, 0.7509], ["O", 0.9903, 0.3444, 0.6861], ["O", 0.4555, 0.0339, 0.7883], ["O", 0.9843, 0.4885, 0.6385], ["O", 0.1502, 0.8188, 0.962], ["O", 0.074, 0.6191, 0.7313], ["O", 0.4887, 0.51, 0.9642], ["O", 0.635, 0.3111, 0.9646], ["O", 0.1869, 0.1392, 0.9164], ["La", 0.2104, 0.958, 0.7992], ["La", 0.6453, 0.0346, 0.8739], ["Be", 0.329, 0.1816, 0.8482], ["O", 0.3684, 0.7784, 0.7133], ["La", 0.674, 0.1465, 0.6715], ["O", 0.3892, 0.041, 0.6841], ["La", 0.4365, 0.9985, 0.7335], ["O", 0.7185, 0.975, 0.6928], ["Be", 0.1901, 0.1689, 0.9513], ["O", 0.8944, 0.5714, 0.6837], ["O", 0.963, 0.8165, 0.8736], ["O", 0.3681, 0.5546, 0.9182], ["O", 0.8904, 0.2854, 0.8965], ["O", 0.6445, 0.6157, 0.835], ["O", 0.7072, 0.7402, 0.7812], ["O", 0.228, 0.0304, 0.8615], ["Be", 0.8395, 0.5105, 0.6523], ["Be", 0.697, 0.6955, 0.8647], ["O", 0.0041, 0.0881, 0.8704], ["O", 0.9939, 0.9862, 0.6437], ["Be", 0.3427, 0.9819, 0.652], ["O", 0.0508, 0.0353, 0.7144], ["O", 0.508, 0.9928, 0.9632], ["O", 0.6968, 0.3567, 0.6413], ["O", 0.4617, 0.8937, 0.8427], ["Be", 0.9642, 0.6072, 0.8004], ["La", 0.969, 0.8317, 0.684], ["La", 0.1686, 0.6218, 0.6831], ["O", 0.8206, 0.6036, 0.7966], ["La", 0.9411, 0.1184, 0.923], ["O", 0.4009, 0.2878, 0.6973], ["O", 0.1185, 0.5032, 0.8687], ["O", 0.5074, 0.5317, 0.6406], ["La", 0.4784, 0.4706, 0.7892], ["O", 0.8063, 0.1468, 0.9634], ["O", 0.2852, 0.2823, 0.8622], ["Be", 0.655, 0.9926, 0.9527], ["O", 0.0641, 0.0592, 0.7764], ["O", 0.3367, 0.6543, 0.6401], ["La", 0.1028, 0.3036, 0.8414], ["O", 0.9852, 0.4896, 0.8177], ["O", 0.0258, 0.0382, 0.964], ["Be", 0.3879, 0.1794, 0.6751], ["O", 0.6679, 0.8545, 0.9659], ["Be", 0.8974, 0.6657, 0.8888], ["Be", 0.8113, 0.6939, 0.7687], ["La", 0.8435, 0.1336, 0.7429], ["O", 0.9101, 0.8826, 0.8221], ["O", 0.9987, 0.4965, 0.9619], ["O", 0.8759, 0.355, 0.7689], ["La", 0.2143, 0.6538, 0.9229], ["O", 0.4407, 0.2231, 0.8236], ["O", 0.8984, 0.5233, 0.8701], ["Be", 0.4252, 0.3194, 0.7302], ["O", 0.4102, 0.6325, 0.7734], ["O", 0.6773, 0.2067, 0.7207], ["La", 0.1511, 0.5183, 0.7676], ["O", 0.2988, 0.2196, 0.7519], ["O", 0.8321, 0.0657, 0.7973], ["Be", 0.905, 0.9174, 0.8587], ["O", 0.194, 0.3304, 0.9624], ["O", 0.3202, 0.163, 0.9656], ["O", 0.485, 0.9922, 0.638], ["O", 0.3559, 0.8725, 0.896], ["O", 0.5612, 0.4539, 0.7437], ["O", 0.3396, 0.1497, 0.6418], ["Be", 0.7766, 0.7197, 0.8125], ["Be", 0.6697, 0.6608, 0.6513], ["Be", 0.3386, 0.4932, 0.9514], ["O", 0.7087, 0.728, 0.6837], ["Be", 0.0572, 0.5882, 0.8491], ["O", 0.1481, 0.3483, 0.6401], ["Be", 0.327, 0.8398, 0.8619], ["Be", 0.1368, 0.042, 0.7431], ["La", 0.3937, 0.0794, 0.9256], ["Be", 0.8408, 0.3487, 0.8016], ["Be", 0.713, 0.8686, 0.6708]]}, "definitions": "The barrier for holes is the channel's valence edge less the insulator's, and that for electrons is the insulator's conduction edge less the channel's. By our own rule, the glass's valence edge passes over one filled level for every 20 anions, which in oxides usually puts it 0.2 to 0.7 eV under the highest, and with nitrogen can put it further. Its conduction edge passes over up to as many empty levels that are spread over fewer than ten atoms.", "run_times": ["r²SCAN and HSE06 on the channel's crystal (8 atoms): 8 s on 16 vCPUs (Intel Xeon).", "melt, quench and vibrations of the glass with PET-MAD, 6 runs (121 atoms): 1,888 to 3,531 s each on 4 vCPUs (AMD EPYC, Intel Xeon).", "r²SCAN relaxation of the glass in the DFT code, 6 runs (121 atoms): 125 to 384 s each on 16 vCPUs (AMD EPYC, Intel Xeon).", "levels of the glass in the DFT code, once with HSE06 and twice with dielectric-dependent PBE0, 6 runs (121 atoms): 211 to 753 s each on 16 vCPUs (AMD EPYC, Intel Xeon).", "melt and quench of the insulator on the channel with PET-MAD, 10 runs (290 atoms): 890 to 1,743 s each on 16 vCPUs (AMD EPYC, Intel Xeon).", "r²SCAN relaxation of the stack in the DFT code, 10 runs (386 atoms): 164 to 440 s each on 16 vCPUs (AMD EPYC, Intel Xeon)."]}